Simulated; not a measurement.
{"formula": "Rb2Ba(CO3)2", "space_group": "R-3m", "property": "band gap", "method": {"name": "HSE06, without phonons or spin–orbit coupling, but for the values that name the coupling", "program": "dft", "known_error": "In our tests on crystals other than halides to which it gave 4 to 6 eV, HSE06 missed 14 measured band gaps by 0.4 eV on average, nearly always too narrow, and 28 edges of absorption by as much, either way."}, "values": {"band_gap_eV": 5.35, "gap_type": "direct", "valence_top_at": "Γ", "conduction_bottom_at": "Γ", "least_direct_gap_eV": 5.35, "band_gap_with_spin_orbit_eV": 5.35}, "structure": {"cell": {"a": 5.668, "c": 20.441}, "sites": [["Rb", "6c", 0, 0, 0.2016], ["Ba", "3a", 0, 0, 0], ["C", "6c", 0, 0, 0.4194], ["O", "18h", 0.1315, 0.8685, 0.5807]], "relaxed_in": "r²SCAN", "starting_structure": "a calculated one, made by putting other elements into a structure from the Materials Project or the Crystallography Open Database and relaxing it with the learned potential PET-OMat"}, "ground_state": {"method": "r²SCAN", "program": "dft", "energy_above_hull_meV_per_atom": 25, "band_gap_eV": 4.15, "magnetic_order": "none"}, "notes_on_the_results": {"notes": ["Spin–orbit coupling doesn't change the gap in r²SCAN on this structure, and so is taken not to change HSE06's."]}, "run_times": {"this_property": ["HSE06 single point with band energies (11 atoms, 36 k-points, bands at 2 k-points): 13 s on 16 vCPUs (AMD EPYC).", "r²SCAN+SOC single point with band energies (11 atoms, 4×4×4 k-mesh, with a search for the band edges over many further k-points): 6 s on 16 vCPUs (Intel Xeon).", "Together these used 5.1 vCPU-minutes.", "Of these, the runs added for a study of the band edges with spin–orbit coupling (methods run: r²SCAN+SOC) used 96 vCPU-seconds.", "A calculation may also rest on runs that weren't added for it."]}}